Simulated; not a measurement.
{"formula": "Pd9CuIn2", "space_group": "P4/mmm", "property": "optical response and colour of a metal", "method": {"name": "r²SCAN", "program": "dft", "known_error": "In our tests on 21 metals, its reflectance near 633 nm missed the measured one by 4 percentage points in the median, but by 19 to 28 in copper, TiN and AuAl₂, and in an earlier test by 38 in VN."}, "notes": ["The spectrum is that of independent particles, without local fields or spin–orbit coupling. The free electrons' damping isn't calculated, but taken as 0.1 eV. The transitions between bands are smeared by 0.1 eV, and their lifetimes, which would smooth peaks and dips, are left out.", "A reflectance is a flat surface's at normal incidence, and the colour is that of its mirror reflection in daylight. They and ε are means over polarisations. The film is free-standing and has that mean ε, and the sunlight is AM1.5G. The sphere is far smaller than the wavelength, and a value for a range is a mean over photon energy.", "The lowest plasmon is taken as the first energy at which ε₁ rises through zero with an ε₂ under 2, or under 5 if that zero is sharp."], "values": {"unscreened_plasma_energy_of_free_electrons_eV": 4.0, "least_unscreened_plasma_energy_over_polarisations_eV": 3.76, "polarisation_of_plasmon_and_onset": "none, as they are those of the mean ε", "lowest_plasmon_eV": null, "interband_onset_eV": null, "reflectance_percent": {"450 nm": 56, "550 nm": 62, "633 nm": 64, "650 nm": 65}, "permittivity_at_633_nm": {"ε1": -9.5, "ε2": 19}, "interband_ε2": {"0.5 eV": 134, "0.75 eV": 58, "1 eV": 32, "1.25 eV": 29, "1.5 eV": 24, "2 eV": 18, "3 eV": 10, "5 eV": 5.9}, "plasmonic_quality_−ε1/ε2_at_633_nm": 0.51, "colour_CIELAB": {"L*": 83, "a*": 0, "b*": 5, "C*": 5}, "sunlight_absorbed_by_an_opaque_piece_percent": 32, "daylight_through_a_10_nm_film_percent": 26, "width_of_hyperbolic_range_eV": 0.0, "absorption_of_a_small_sphere_in_water_um2_per_um3": {"400 to 700 nm": 19, "700 to 1350 nm": 4.5}, "mean_interband_ε2_from_800_to_2500_nm": 46}, "structure": {"cell": {"a": 4.018, "c": 11.428}, "sites": [["Pd", "1a", 0, 0, 0], ["Pd", "2e", 0, 0.5, 0.5], ["Pd", "2g", 0, 0, 0.3273], ["Pd", "4i", 0, 0.5, 0.1567], ["Cu", "1c", 0.5, 0.5, 0], ["In", "2h", 0.5, 0.5, 0.3278]], "relaxed_in": "r²SCAN", "starting_structure": "a calculated one from the Alexandria database"}, "ground_state": {"method": "r²SCAN", "program": "dft", "energy_above_hull_meV_per_atom": 38, "magnetic_order": "none"}, "notes_on_the_results": {"notes": ["The free electrons' plasma energy is 4.00 eV (4.1 across c and 3.8 along c). The mean ε₁ first rises through zero at 7.08 eV, but with an ε₂ of 3.2 that is too damped to count as a plasmon. With such a loss a zero counts only if its width is under a fifth of its energy, and this one's width is more than that energy. The mean ε has no plasmon up to 24 eV.", "Up to 8 eV, the mean ε₂ of the transitions between bands has a local peak of 7.5 at 4.6 eV. It is already over 1 at 0.3 eV, the lowest energy that is looked at, so no onset is given.", "At 633 nm, depending on the polarisation, it reflects 63% across c and 66% along c, a contrast of 3 points.", "Between 0.5 and 5 eV, a small sphere of it in water absorbs with its most prominent peak at 4.08 eV, where its cross-section for each volume is 67 μm² per μm³ and ε is −1.8 + 5.6i for the polarisation that absorbs most. By 5 eV that cross-section has risen further, to 88. The sphere's plasmon needs ε₁ near −3.5 and a small ε₂.", "From 7.03 eV to 7.29 eV, ε₁ is negative for one polarisation and positive for another, and that is the widest of several such stretches. But to count as hyperbolic it has to be larger in size than ε₂ in both, and no such range is 0.05 eV wide. Within that stretch it comes nearest at 7.12 eV, where ε is 0.06 + 3.1i across c and −0.06 + 3.2i along c."]}, "run_times": {"this_property": ["r²SCAN single point with independent-particle optics (12 atoms, 324 k-points, 162-point k-mesh for the optics, 207 bands, k·p interpolation between the k-points): 3.7 min on 4 vCPUs (Intel Xeon)."]}}